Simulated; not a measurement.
{"formula": "ZrSiO4", "space_group": "I4_1/amd", "property": "a dopant's or impurity's charge states, levels and formation energy", "of": {"defect": "interstitial Ru"}, "series": ["Guests between the atoms in ZrSiO4 (I4_1/amd)", "Ru between the atoms in different crystals"], "results": {"r²SCAN": {"method": {"name": "r²SCAN supercell at one k-point, searched from several starting structures in PBEsol, with more supplied afterwards, corrected for its size, and set against HSE06's band edges", "program": "VASP 6.6.1 for the supercells and the alignment of the band edges, and our DFT code for the host's permittivities, gap in HSE06 and competing phases, with our own scripts for the search, the relaxations and the size correction", "known_error": "As it's run here, against 10 measured levels of interstitials (all in Si or Ge), this method was 0.08 eV off on average, or 7% of the gap (18% at worst), where guessing mid-gap is 27% off. Any that it didn't find in the gap (2) count as at its edge. That passed our mark. As it's run here, against 33 measured levels of 4d and 5d metals on a site (21 in Si or Ge), this method was 0.18 eV off on average, or 14% of the gap (35% at worst), and mostly too high, where guessing mid-gap is 26% off. Any that it didn't find in the gap (5) count as at its edge. That passed our mark. The tests of the method as it's run here weren't blind: the calculation, and our rules for which values count, were refined after results on those cases had been seen, though nothing was fitted to them. Formation energies were checked only for 8 interstitial 3d metals in Si, and were 0.43 eV (16%) from measured ones on average, and mostly too low.", "formation_energies": "They are VASP's, all lowered by 0.15 eV, which is our DFT code's difference from it on single points at a charge of +2, each with its own elements. That is because VASP's PAW files here are lighter. At a charge of +6 the shifted energy still lies about 0.25 eV above our DFT code's."}, "values": {"host_band_gap_in_HSE06_eV": 6.45, "stable_charges": [3, 2, 1, 0, -2], "further_charges_may_be_stable": true, "transition_levels": [{"charges": "+3/+2", "above_valence_band_eV": 1.81, "below_conduction_band_eV": 4.63}, {"charges": "+2/+1", "above_valence_band_eV": 3.96, "below_conduction_band_eV": 2.49}, {"charges": "+1/0", "above_valence_band_eV": 4.08, "below_conduction_band_eV": 2.37}, {"charges": "0/-2", "above_valence_band_eV": 4.94, "below_conduction_band_eV": 1.51}], "formation_energy_with_fermi_level_at_valence_band_top_eV": {"+3": -3.44, "+2": -1.62, "+1": 2.34, "0": 6.41, "-1": 11.51, "-2": 16.29, "-3": 22.84, "-4": 29.23}, "formation_energy_with_fermi_level_in_mid_gap_eV": 4.83, "growth_for_these_energies": {"favours_the_defect": "most", "chemical_potentials_from_elements_at_0_K_eV": {"Ru": 0.0}, "in_equilibrium_with": ["elemental Ru"]}, "unpaired_electrons": {"+3": 1, "+2": 0, "+1": 1, "0": 0, "-2": 0}, "capture_of_a_carrier": {"charge_before": 1, "captures": "hole", "zero_phonon_line_eV": 3.96, "relaxation_energy_eV": 1.67, "mean_phonon_energy_meV": 57, "huang_rhys_factor": 29.5, "classical_barrier_to_nonradiative_capture_eV": 0.78, "emission_peak_if_radiative_eV": 2.29, "emission_width_at_300_K_eV": 0.81}}, "bader_charges": {"method": "Bader's partition of r²SCAN's density in our DFT code, on VASP's structures and spins, in units of e. They are usually much smaller than formal charges.", "by_the_cell's_charge": {"+6": {"guest": 2.24, "nearest_neighbours": [{"element": "O", "count": 4, "mean_charge": -0.94, "in_the_perfect_crystal": -1.52}]}, "+5": {"guest": 2.12, "nearest_neighbours": [{"element": "O", "count": 6, "mean_charge": -1.2, "in_the_perfect_crystal": -1.52}]}, "+3": {"guest": 1.42, "nearest_neighbours": [{"element": "O", "count": 6, "mean_charge": -1.41, "in_the_perfect_crystal": -1.52}]}, "+2": {"guest": 1.05, "nearest_neighbours": [{"element": "O", "count": 6, "mean_charge": -1.45, "in_the_perfect_crystal": -1.52}]}, "+1": {"guest": 0.64, "nearest_neighbours": [{"element": "Si", "count": 1, "mean_charge": 3.29, "in_the_perfect_crystal": 3.32}, {"element": "O", "count": 6, "mean_charge": -1.48, "in_the_perfect_crystal": -1.52}]}, "0": {"guest": 0.07, "nearest_neighbours": [{"element": "Si", "count": 1, "mean_charge": 3.16, "in_the_perfect_crystal": 3.32}, {"element": "O", "count": 5, "mean_charge": -1.46, "in_the_perfect_crystal": -1.52}]}, "−2": {"guest": -0.88, "nearest_neighbours": [{"element": "Si", "count": 2, "mean_charge": 3.1, "in_the_perfect_crystal": 3.32}, {"element": "O", "count": 4, "mean_charge": -1.43, "in_the_perfect_crystal": -1.52}]}}}, "second_code": {"method": "Our DFT code repeated the stable states in r²SCAN as single points on VASP's structures and spins, with its own PAW files and its own energies of the elements. It then searched each for a lower electronic state, with the spin free and the atoms held. The structures, the band edges, any change in a larger supercell and any hydrogen-like estimate are taken from the first calculation, so those aren't checked.", "levels_above_valence_band": {"(+3/+2)": {"VASP_eV": 1.81, "dft_eV": 1.89, "difference_as_percent_of_the_gap": 1.1}, "(+2/+1)": {"VASP_eV": 3.96, "dft_eV": 3.95, "difference_as_percent_of_the_gap": -0.1}, "(+1/0)": {"VASP_eV": 4.08, "dft_eV": 4.11, "difference_as_percent_of_the_gap": 0.5}, "(0/−2)": {"VASP_eV": 4.94, "dft_eV": 4.95, "difference_as_percent_of_the_gap": 0.2}}, "formation_energy_from_the_elements_in_mid_gap": {"VASP_eV": 4.98, "dft_eV": 4.83, "difference_as_percent": -3.1}, "search_by_charge": {"+6": "It found no state more than 0.05 eV lower.", "+5": "It found no state more than 0.05 eV lower.", "+3": "It found no state more than 0.05 eV lower.", "+2": "It found no state more than 0.05 eV lower.", "+1": "It found no state more than 0.05 eV lower.", "0": "It found no state more than 0.05 eV lower.", "−2": "It found no state more than 0.05 eV lower."}}, "g0w0": {"method": "Our DFT code ran G₀W₀ from r²SCAN, without spin–orbit coupling, on the host's own cell, with a k-mesh of 3×3×3, and on the defect's closed shells, with the supercell's 96 sites and one k-point. A closed shell's quasiparticle gives the level with the atoms held, and our own code corrects that for the cell's size, taking its charge as a point. VASP's energy of the relaxation that follows is added where an electron leaves, and subtracted where one arrives. A level that takes several electrons at once is the mean of its steps. These levels weren't converged in the cell's size or checked against measurements, and a d or f level can depend strongly on the functional from which G₀W₀ starts.", "host's_gap_eV": 7.19, "levels": {"(+3/+2)": {"r²SCAN's_level_as_percent_of_HSE06's_gap": 28, "G₀W₀'s_level_above_its_valence_band_eV": 2.13, "as_percent_of_its_gap": 30, "steps": [{"from_charge": 2, "to_charge": 3, "G₀W₀'s_level_with_the_atoms_held_eV": 1.21, "r²SCAN's_relaxation_energy_eV": 0.92}]}, "(+2/+1)": {"r²SCAN's_level_as_percent_of_HSE06's_gap": 61, "G₀W₀'s_level_above_its_valence_band_eV": 4.27, "as_percent_of_its_gap": 59, "steps": [{"from_charge": 2, "to_charge": 1, "G₀W₀'s_level_with_the_atoms_held_eV": 5.67, "r²SCAN's_relaxation_energy_eV": 1.4}]}, "(+1/0)": {"r²SCAN's_level_as_percent_of_HSE06's_gap": 63, "G₀W₀'s_level_above_its_valence_band_eV": 4.42, "as_percent_of_its_gap": 61, "steps": [{"from_charge": 0, "to_charge": 1, "G₀W₀'s_level_with_the_atoms_held_eV": 2.93, "r²SCAN's_relaxation_energy_eV": 1.49}]}, "(0/−2)": {"r²SCAN's_level_as_percent_of_HSE06's_gap": 77, "G₀W₀'s_level_above_its_valence_band_eV": 5.35, "as_percent_of_its_gap": 74, "steps": [{"from_charge": 0, "to_charge": -1, "G₀W₀'s_level_with_the_atoms_held_eV": 6.63, "r²SCAN's_relaxation_energy_eV": 1.06}, {"from_charge": -2, "to_charge": -1, "G₀W₀'s_level_with_the_atoms_held_eV": 3.83, "r²SCAN's_relaxation_energy_eV": 1.31}]}}}}, "HSE06": {"method": {"name": "HSE06 supercell at one k-point, with the atoms relaxed from where r²SCAN left them after a search in PBEsol, and from the structures that were supplied afterwards, and corrected for its size", "program": "Our DFT code, after the semilocal runs in VASP 6.6.1, with our own scripts for the search, the relaxations and the size correction", "known_error": "As it's run here, against 9 measured levels of interstitials (all in Si or Ge), this method was 0.13 eV off on average, or 12% of the gap (28% at worst), where guessing mid-gap is 26% off. Any that it didn't find in the gap (2) count as at its edge. That missed our pass mark, since it lacked over a fifth of the levels. It gave no value for 1 more. As it's run here, against 33 measured levels of 4d and 5d metals on a site (21 in Si or Ge), this method was 0.12 eV off on average, or 10% of the gap (32% at worst), and mostly too high, where guessing mid-gap is 26% off. Any that it didn't find in the gap (6) count as at its edge. That passed our mark. The tests of the method as it's run here weren't blind: the calculation, and our rules for which values count, were refined after results on those cases had been seen, though nothing was fitted to them."}, "values": {"host_band_gap_eV": 6.46, "stable_charges": null, "transition_levels": [{"charges": "+6/+5", "above_valence_band_eV": null, "below_conduction_band_eV": null}, {"charges": "+5/+3", "above_valence_band_eV": null, "below_conduction_band_eV": null}, {"charges": "+3/+2", "above_valence_band_eV": 1.81, "below_conduction_band_eV": 4.65}, {"charges": "+2/+1", "above_valence_band_eV": 4.03, "below_conduction_band_eV": 2.42}, {"charges": "+1/0", "above_valence_band_eV": 4.21, "below_conduction_band_eV": 2.25}, {"charges": "0/-2", "above_valence_band_eV": 5.07, "below_conduction_band_eV": 1.39}], "capture_of_a_carrier": {"charge_before": 1, "captures": "hole", "zero_phonon_line_eV": 4.03, "relaxation_energy_eV": 1.74, "mean_phonon_energy_meV": 59, "huang_rhys_factor": 29.5, "classical_barrier_to_nonradiative_capture_eV": 0.76, "emission_peak_if_radiative_eV": 2.3, "emission_width_at_300_K_eV": 0.83}}}, "DD-RSH-CAM": {"method": {"name": "DD-RSH-CAM supercell at one k-point, with the atoms relaxed from where r²SCAN left them after a search in PBEsol, and from the structures that were supplied afterwards, and corrected for its size", "program": "Our DFT code, after the semilocal runs in VASP 6.6.1, with our own scripts for the search, the relaxations and the size correction", "known_error": "As it's run here, against 9 measured levels of interstitials (all in Si or Ge), this method was 0.23 eV off on average, or 20% of the gap (54% at worst), and mostly too high, where guessing mid-gap is 26% off. Any that it didn't find in the gap (2) count as at its edge. That missed our pass mark, since it lacked over a fifth of the levels. It gave no value for 1 more. As it's run here, against 31 measured levels of 4d and 5d metals on a site (21 in Si or Ge), this method was 0.17 eV off on average, or 13% of the gap (32% at worst), and mostly too high, where guessing mid-gap is 25% off. Any that it didn't find in the gap (6) count as at its edge. That passed our mark. It gave no value for 2 more. The tests of the method as it's run here weren't blind: the calculation, and our rules for which values count, were refined after results on those cases had been seen, though nothing was fitted to them."}, "values": {"host_band_gap_eV": 8.0, "stable_charges": null, "transition_levels": [{"charges": "+6/+5", "above_valence_band_eV": null, "below_conduction_band_eV": null}, {"charges": "+5/+3", "above_valence_band_eV": null, "below_conduction_band_eV": null}, {"charges": "+3/+2", "above_valence_band_eV": 2.78, "below_conduction_band_eV": 5.22}, {"charges": "+2/+1", "above_valence_band_eV": 5.11, "below_conduction_band_eV": 2.89}, {"charges": "+1/0", "above_valence_band_eV": 5.53, "below_conduction_band_eV": 2.47}, {"charges": "0/-2", "above_valence_band_eV": 6.3, "below_conduction_band_eV": 1.7}, {"charges": "-2/-3", "above_valence_band_eV": 7.68, "below_conduction_band_eV": 0.32}, {"charges": "-3/-4", "above_valence_band_eV": 7.77, "below_conduction_band_eV": 0.23}], "capture_of_a_carrier": {"charge_before": 1, "captures": "hole", "zero_phonon_line_eV": 5.11, "relaxation_energy_eV": 1.85, "mean_phonon_energy_meV": 62, "huang_rhys_factor": 30.1, "classical_barrier_to_nonradiative_capture_eV": 1.43, "emission_peak_if_radiative_eV": 3.25, "emission_width_at_300_K_eV": 0.87}}}}, "agreement": "This defect has no settled list of stable charges in HSE06 or DD-RSH-CAM, so the functionals aren't compared on those, or on whether it has donor or acceptor levels. Of the levels that can be compared, (+3/+2) differs most: r²SCAN, HSE06 and DD-RSH-CAM put it 28%, 28% and 35% of the way up their gaps, and differ by 7% of the gap. Levels that aren't settled in HSE06 and DD-RSH-CAM are left out of this comparison, and may differ more. These results aren't independent: they share the structures that were supplied, the hybrids otherwise start from r²SCAN's structures and spins, or from each other's, and try no other charge, and r²SCAN takes HSE06's band edges.", "formation_energy_from_the_elements_in_mid_gap": {"about": "The guest comes from its element at 0 K, and any atom that it replaces returns to its own, so no compound limits their chemical potentials. The Fermi level is in the middle of HSE06's gap, and each method has its own lowest charge there. The elements have r²SCAN's structures and magnetic orders in each method, but for weak moments and moves worth under 0.05 eV, and any change that r²SCAN found in a larger supercell is added in each. Unless it's noted otherwise, the r²SCAN and rev-vdW-DF2 values are VASP's, shifted by our DFT code's difference from it on single points in r²SCAN. The HSE06 value comes from the same code and supercells as its levels, with no dispersion forces. The rev-vdW-DF2 value comes from single points in VASP on r²SCAN's structures and spins, at each charge within 0.5 eV of the lowest in r²SCAN. HSE06's and rev-vdW-DF2's formation energies haven't been checked against measurements.", "r²SCAN": {"program": "VASP, shifted towards our DFT code", "charge": 2, "energy_eV": 4.83}, "HSE06": {"no_value": "It isn't settled in this method."}, "rev-vdW-DF2": {"program": "VASP, shifted towards our DFT code", "charge": 2, "energy_eV": 5.07}, "agreement": {"on_the_sign": "they agree", "spread_eV": 0.24, "spread_as_percent_of_the_mean_size": 5}}, "explaining_quantities": {"about": "These are for the first supercell, and the charges that came out stable, except those whose energy is only an estimate. Each functional relaxes from the last one's structure, and stops once it's predicted to gain under 8 meV more (16 in r²SCAN, after its first step), so distances may be a few hundredths of an Å off its own minimum, or still the last one's. One k-point can split bonds that should be equal, by as much as 6% for a soft centre in a narrow gap, and so a splitting of that size doesn't show a real distortion. A guest's move off its site may be false too. Orbitals are Kohn–Sham ones at the supercell's one k-point, which misses the band edges, and count from that functional's own valence-band top with no correction for the cell's charge, so they aren't transition levels. The nearest atoms needn't all be bonded.", "host_band_edges_on_r²SCAN's_structure_with_the_mean_potentials_aligned": {"r²SCAN": {"valence_band_top_eV": 0.0, "conduction_band_bottom_eV": 5.23}, "HSE06": {"valence_band_top_eV": -0.82, "conduction_band_bottom_eV": 5.63}}, "host_static_permittivity_in_r²SCAN_principal_values": [11.9, 12.6, 12.6], "r²SCAN": {"moments_and_shares": "within VASP's atomic spheres", "by_charge": {"+6": {"is_settled": false, "nearest_atoms_Å": {"O": [1.78, 1.78, 1.83, 1.83]}, "largest_move_of_a_host_atom_Å": 1.77, "the_cell's_moment_μB": 2, "moment_on_the_guest_μB": 1.17, "highest_filled_orbital": {"eV": 0.62, "percent_on_the_guest": 47}, "lowest_empty_orbital": {"eV": 1.37, "percent_on_the_guest": 53}}, "+5": {"is_settled": false, "nearest_atoms_Å": {"O": [1.83, 1.83, 1.91, 1.91, 2.22, 2.22]}, "largest_move_of_a_host_atom_Å": 1.76, "the_cell's_moment_μB": 3, "moment_on_the_guest_μB": 1.92, "highest_filled_orbital": {"eV": 0.89, "percent_on_the_guest": 47}, "lowest_empty_orbital": {"eV": 2.15, "percent_on_the_guest": 68}}, "+3": {"nearest_atoms_Å": {"O": [2.01, 2.01, 2.04, 2.04, 2.06, 2.06]}, "largest_move_of_a_host_atom_Å": 0.43, "the_cell's_moment_μB": 1, "moment_on_the_guest_μB": 0.8, "highest_filled_orbital": {"eV": 0.86, "percent_on_the_guest": 76}, "lowest_empty_orbital": {"eV": 1.83, "percent_on_the_guest": 78}}, "+2": {"nearest_atoms_Å": {"O": [2.05, 2.05, 2.1, 2.11, 2.14, 2.14]}, "largest_move_of_a_host_atom_Å": 0.36, "the_cell's_moment_μB": 0, "highest_filled_orbital": {"eV": 1.59, "percent_on_the_guest": 82}, "lowest_empty_orbital": {"eV": 4.3, "percent_on_the_guest": 70}}, "+1": {"nearest_atoms_Å": {"O": [2.06, 2.08, 2.17, 2.17, 2.33, 2.49], "Si": [2.47, 2.53]}, "largest_move_of_a_host_atom_Å": 0.4, "the_cell's_moment_μB": 1, "moment_on_the_guest_μB": 0.82, "highest_filled_orbital": {"eV": 2.65, "percent_on_the_guest": 73}, "lowest_empty_orbital": {"eV": 4.46, "percent_on_the_guest": 72}}, "0": {"nearest_atoms_Å": {"O": [2.03, 2.11, 2.16, 2.16, 2.43], "Si": [2.25]}, "largest_move_of_a_host_atom_Å": 0.48, "the_cell's_moment_μB": 0, "highest_filled_orbital": {"eV": 2.55, "percent_on_the_guest": 74}, "lowest_empty_orbital": {"eV": 4.79, "percent_on_the_guest": 48}}, "-2": {"nearest_atoms_Å": {"O": [2.06, 2.07, 2.38, 2.38], "Si": [2.25, 2.25]}, "largest_move_of_a_host_atom_Å": 0.66, "the_cell's_moment_μB": 0, "highest_filled_orbital": {"eV": 2.77, "percent_on_the_guest": 65}, "lowest_empty_orbital": {"eV": 5.18, "percent_on_the_guest": 6}}}}, "HSE06": {"moments_and_shares": "Hirshfeld's and Voronoi's, in our DFT code", "by_charge": {"+6": {"is_settled": false, "nearest_atoms_Å": {"O": [1.77, 1.77, 1.81, 1.81]}, "largest_move_of_a_host_atom_Å": 1.78, "the_cell's_moment_μB": 2, "moment_on_the_guest_μB": 1.16, "highest_filled_orbital": {"eV": 0.55, "percent_on_the_guest": 35}, "lowest_empty_orbital": {"eV": 2.79, "percent_on_the_guest": 45}}, "+5": {"is_settled": false, "nearest_atoms_Å": {"O": [1.8, 1.8, 1.9, 1.9, 2.22, 2.22]}, "largest_move_of_a_host_atom_Å": 1.77, "the_cell's_moment_μB": 3, "moment_on_the_guest_μB": 1.92, "highest_filled_orbital": {"eV": 0.75, "percent_on_the_guest": 36}, "lowest_empty_orbital": {"eV": 3.49, "percent_on_the_guest": 59}}, "+3": {"is_settled": false, "nearest_atoms_Å": {"O": [1.98, 1.98, 2.02, 2.02, 2.04, 2.04]}, "largest_move_of_a_host_atom_Å": 0.46, "the_cell's_moment_μB": 1, "moment_on_the_guest_μB": 0.77, "highest_filled_orbital": {"eV": 0.75, "percent_on_the_guest": 62}, "lowest_empty_orbital": {"eV": 3.41, "percent_on_the_guest": 68}}, "+2": {"is_settled": false, "nearest_atoms_Å": {"O": [2.03, 2.03, 2.09, 2.09, 2.11, 2.11]}, "largest_move_of_a_host_atom_Å": 0.34, "the_cell's_moment_μB": 0, "highest_filled_orbital": {"eV": 1.56, "percent_on_the_guest": 68}, "lowest_empty_orbital": {"eV": 5.93, "percent_on_the_guest": 51}}, "+1": {"is_settled": false, "nearest_atoms_Å": {"O": [2.04, 2.06, 2.15, 2.17, 2.32, 2.47], "Si": [2.48, 2.5]}, "largest_move_of_a_host_atom_Å": 0.37, "the_cell's_moment_μB": 1, "moment_on_the_guest_μB": 0.78, "highest_filled_orbital": {"eV": 2.81, "percent_on_the_guest": 62}, "lowest_empty_orbital": {"eV": 6.05, "percent_on_the_guest": 48}}, "0": {"is_settled": false, "nearest_atoms_Å": {"O": [2.01, 2.09, 2.14, 2.15, 2.41], "Si": [2.24]}, "largest_move_of_a_host_atom_Å": 0.47, "the_cell's_moment_μB": 0, "highest_filled_orbital": {"eV": 2.81, "percent_on_the_guest": 60}, "lowest_empty_orbital": {"eV": 6.2, "percent_on_the_guest": 15}}, "-2": {"is_settled": false, "nearest_atoms_Å": {"O": [2.04, 2.04, 2.36, 2.36], "Si": [2.24, 2.24]}, "largest_move_of_a_host_atom_Å": 0.63, "the_cell's_moment_μB": 0, "highest_filled_orbital": {"eV": 3.19, "percent_on_the_guest": 50}, "lowest_empty_orbital": {"eV": 6.38, "percent_on_the_guest": 4}}}}, "DD-RSH-CAM": {"moments_and_shares": "Hirshfeld's and Voronoi's, in our DFT code", "by_charge": {"+6": {"is_settled": false, "nearest_atoms_Å": {"O": [1.74, 1.74, 1.79, 1.79]}, "largest_move_of_a_host_atom_Å": 1.79, "the_cell's_moment_μB": 2, "moment_on_the_guest_μB": 1.26, "highest_filled_orbital": {"eV": 0.31, "percent_on_the_guest": 30}, "lowest_empty_orbital": {"eV": 4.34, "percent_on_the_guest": 44}}, "+5": {"is_settled": false, "nearest_atoms_Å": {"O": [1.79, 1.79, 1.9, 1.9]}, "largest_move_of_a_host_atom_Å": 1.78, "the_cell's_moment_μB": 3, "moment_on_the_guest_μB": 2.06, "highest_filled_orbital": {"eV": 0.43, "percent_on_the_guest": 29}, "lowest_empty_orbital": {"eV": 5.21, "percent_on_the_guest": 60}}, "+3": {"is_settled": false, "nearest_atoms_Å": {"O": [1.98, 1.98, 2.01, 2.01, 2.04, 2.04]}, "largest_move_of_a_host_atom_Å": 0.47, "the_cell's_moment_μB": 1, "moment_on_the_guest_μB": 0.82, "highest_filled_orbital": {"eV": 0.71, "percent_on_the_guest": 49}, "lowest_empty_orbital": {"eV": 5.33, "percent_on_the_guest": 69}}, "+2": {"is_settled": false, "nearest_atoms_Å": {"O": [2.03, 2.03, 2.09, 2.09, 2.11, 2.11]}, "largest_move_of_a_host_atom_Å": 0.34, "the_cell's_moment_μB": 0, "highest_filled_orbital": {"eV": 1.54, "percent_on_the_guest": 68}, "lowest_empty_orbital": {"eV": 7.66, "percent_on_the_guest": 17}}, "+1": {"is_settled": false, "nearest_atoms_Å": {"O": [2.03, 2.05, 2.15, 2.17, 2.32, 2.46], "Si": [2.5, 2.5]}, "largest_move_of_a_host_atom_Å": 0.36, "the_cell's_moment_μB": 1, "moment_on_the_guest_μB": 0.81, "highest_filled_orbital": {"eV": 2.9, "percent_on_the_guest": 62}, "lowest_empty_orbital": {"eV": 7.75, "percent_on_the_guest": 16}}, "0": {"is_settled": false, "nearest_atoms_Å": {"O": [2.01, 2.09, 2.14, 2.16, 2.41], "Si": [2.24]}, "largest_move_of_a_host_atom_Å": 0.49, "the_cell's_moment_μB": 0, "highest_filled_orbital": {"eV": 3.16, "percent_on_the_guest": 58}, "lowest_empty_orbital": {"eV": 7.75, "percent_on_the_guest": 8}}, "-2": {"is_settled": false, "nearest_atoms_Å": {"O": [2.04, 2.04, 2.36, 2.36], "Si": [2.24, 2.24]}, "largest_move_of_a_host_atom_Å": 0.62, "the_cell's_moment_μB": 0, "highest_filled_orbital": {"eV": 3.72, "percent_on_the_guest": 48}, "lowest_empty_orbital": {"eV": 7.88, "percent_on_the_guest": 5}}, "-3": {"is_settled": false, "nearest_atoms_Å": {"O": [2.04, 2.05, 2.47, 2.47], "Si": [2.23, 2.23]}, "largest_move_of_a_host_atom_Å": 0.6, "the_cell's_moment_μB": 1, "moment_on_the_guest_μB": -0.05, "highest_filled_orbital": {"eV": 6.15, "percent_on_the_guest": 8}, "lowest_empty_orbital": {"eV": 7.95, "percent_on_the_guest": 7}}, "-4": {"is_settled": false, "nearest_atoms_Å": {"O": [2.11, 2.25, 2.29], "Si": [2.24, 2.32], "Zr": [2.59, 2.6]}, "largest_move_of_a_host_atom_Å": 1.3, "the_cell's_moment_μB": 0, "highest_filled_orbital": {"eV": 4.11, "percent_on_the_guest": 53}, "lowest_empty_orbital": {"eV": 7.89, "percent_on_the_guest": 5}}}}}, "structure": {"host": {"relaxed_in": "r²SCAN", "relaxed_by": "our DFT code", "origin_choice": 2, "cell": {"a": 6.623, "c": 5.988}, "sites": [["Zr", "4a", 0, 0.75, 0.125], ["Si", "4b", 0, 0.25, 0.375], ["O", "16h", 0, 0.066, 0.1958]], "starting_structure": "a measured one from the Crystallography Open Database"}, "defect_in_r²SCAN": {"supercell_vectors_Å": [[6.623, -6.623, 5.988], [6.623, 6.623, 5.988], [-6.623, -6.623, 5.988]], "the_16_nearest_atoms_from_the_guest_by_charge_Å": {"+6, not settled": [["O", 1.37, 1.1, 0.32], ["O", -1.37, 1.1, -0.33], ["O", -0.26, -0.42, 1.76], ["O", 0.26, -0.42, -1.76], ["O", 1.75, -1.4, 0.36], ["O", -1.75, -1.4, -0.36], ["Zr", 1.77, -0.17, 2.41], ["Zr", -1.77, -0.17, -2.41], ["Si", -2.92, -1.43, 0.75], ["Si", 2.92, -1.43, -0.75], ["O", -0.42, 3.19, 1.18], ["O", 0.42, 3.19, -1.19], ["O", -2.91, -0.33, 1.89], ["O", 2.91, -0.33, -1.89], ["O", 1.66, 1.91, 2.69], ["Zr", 1.65, 3.22, 0.74]], "+5, not settled": [["O", 1.4, 1.1, 0.38], ["O", -1.4, 1.1, -0.38], ["O", 0.3, -0.22, -1.88], ["O", -0.3, -0.22, 1.88], ["O", -1.7, -1.38, -0.35], ["O", 1.7, -1.38, 0.35], ["Zr", 1.71, -0.08, 2.42], ["Zr", -1.71, -0.09, -2.42], ["Si", -2.9, -1.37, 0.74], ["Si", 2.9, -1.37, -0.74], ["O", 0.42, 3.23, -1.18], ["O", -0.42, 3.23, 1.18], ["O", 2.92, -0.28, -1.88], ["O", -2.92, -0.28, 1.88], ["O", -0.49, -3.48, 1.13], ["O", 0.49, -3.48, -1.13]], "+3": [["O", 0.37, 1.36, -1.43], ["O", -0.37, 1.36, 1.43], ["O", -2.0, 0.29, -0.27], ["O", 2.0, 0.29, 0.27], ["O", -0.4, -1.64, 1.18], ["O", 0.4, -1.64, -1.18], ["Si", -1.87, 1.62, 0.74], ["Si", 1.87, 1.62, -0.74], ["Zr", -1.83, -1.91, -0.84], ["Zr", 1.84, -1.91, 0.84], ["O", -1.69, -0.56, -2.64], ["O", 1.69, -0.56, 2.64], ["Zr", -1.77, 1.57, -2.28], ["Zr", 1.77, 1.57, 2.28], ["Si", 1.68, -1.75, -2.25], ["Si", -1.68, -1.75, 2.25]], "+2": [["O", -2.01, 0.32, -0.26], ["O", 2.01, 0.32, 0.26], ["O", -0.41, -1.68, 1.2], ["O", 0.41, -1.68, -1.2], ["O", 0.39, 1.44, -1.53], ["O", -0.39, 1.44, 1.53], ["Si", -1.84, 1.64, 0.75], ["Si", 1.84, 1.64, -0.75], ["Zr", 1.79, -1.87, 0.8], ["Zr", -1.78, -1.87, -0.81], ["O", 1.69, -0.55, 2.65], ["O", -1.68, -0.55, -2.65], ["Zr", 1.74, 1.57, 2.27], ["Zr", -1.73, 1.57, -2.27], ["Si", -1.68, -1.75, 2.26], ["Si", 1.68, -1.75, -2.26]], "+1": [["O", -2.03, 0.27, -0.23], ["O", 2.04, 0.27, 0.33], ["O", -0.41, -1.73, 1.24], ["O", 0.47, 1.43, -1.56], ["O", 0.46, -1.97, -1.15], ["Si", -1.73, 1.55, 0.85], ["O", -0.45, 1.56, 1.9], ["Si", 1.86, 1.58, -0.68], ["Zr", -1.72, -1.92, -0.73], ["Zr", 1.77, -1.91, 0.83], ["O", -1.64, -0.62, -2.59], ["Zr", -1.69, 1.49, -2.19], ["O", -1.7, 2.71, -0.28], ["O", 1.69, -0.61, 2.71], ["O", 1.78, 2.72, 0.43], ["Zr", 1.72, 1.5, 2.35]], "0": [["O", -2.0, 0.22, -0.27], ["O", 2.05, 0.26, 0.43], ["O", -0.34, -1.71, 1.28], ["O", 0.57, 1.42, -1.52], ["Si", -1.4, 1.48, 0.95], ["O", 0.57, -2.1, -1.07], ["Si", 1.93, 1.56, -0.6], ["Zr", -1.62, -1.92, -0.69], ["Zr", 1.83, -1.92, 0.89], ["O", -0.33, 1.88, 2.19], ["Zr", -1.6, 1.44, -2.07], ["O", -1.56, -0.66, -2.58], ["O", -1.57, 2.68, -0.18], ["O", 1.86, 2.72, 0.5], ["O", 1.76, -0.62, 2.79], ["Zr", 1.78, 1.49, 2.44]], "-2": [["O", -2.01, 0.24, -0.39], ["O", 2.01, 0.24, 0.4], ["Si", -1.45, 1.51, 0.83], ["Si", 1.46, 1.51, -0.82], ["O", -0.43, -2.01, 1.2], ["O", 0.44, -2.02, -1.19], ["Zr", -1.71, -1.89, -0.79], ["Zr", 1.71, -1.9, 0.8], ["O", 0.5, 2.06, -2.09], ["O", -0.49, 2.06, 2.1], ["Zr", -1.58, 1.44, -2.17], ["Zr", 1.59, 1.44, 2.18], ["O", -1.68, 2.71, -0.3], ["O", 1.68, 2.71, 0.31], ["O", -1.63, -0.65, -2.69], ["O", 1.64, -0.65, 2.7]]}}}, "notes": {"on all the methods": ["Charges from +6 to −4 were calculated, in a supercell of 96 atoms whose images lie 11.1 Å apart. There, at one mean-value k-point, away from Γ, VASP relaxed 176 defect structures with PBEsol, and then, with r²SCAN, the best at each charge that the defect held. A relaxation stops, often at its first step in the second functional, once it is predicted to gain under 4 meV more in the first or 8 meV in the second (16 after its first step), and that gain is counted. One that runs out of steps may have up to 50 meV left. The size correction (after Kumagai and Oba) uses a static permittivity of 11.9 to 12.6 by axis. Of the structures in PBEsol, 104 began from random places, at charges of +5, +4, +3, +2, +1, 0, −1, −2, −3 and −4, and four of these came to no usable end. Where PBEsol left other forms near the best there, the lowest few were relaxed in r²SCAN too. Last, 20 in PBEsol began from the best structure of a nearby charge. That stage, with its finds carried to nearby charges, lowered the first supercell's own state by 0.48 eV at +5. After all that, two more structures were supplied, since other runs of ours suggested a lower state or a further stable charge. At +6 and +5 there were two that we had reached by relaxations, at this charge or others, from a structure that our searches by DFT had found for another guest in this crystal. Each was relaxed in r²SCAN in the first supercell. That lowered r²SCAN's own state by 2.53 eV at +6 and 0.71 eV at +5. Each form that we had reached so was also tried in PBEsol at any nearby charge where it seemed promising, and only the best were supplied.", "With r²SCAN, VASP also ran the states that are stable or nearly so in a larger supercell, of 252 atoms whose images lie 14.5 Å apart, but not every run there finished and came to rest. So they all keep the first cell's energies.", "But for what was supplied, only its likeliest places and some random ones were calculated, so a lower one may have been missed.", "A guest that takes a host atom's site, and leaves that atom between the others, can count as this defect too, but the search often misses such forms. The values aren't compared with those of the two as separate defects, which may cost less.", "Only the nearest neighbours are listed, so longer bonds may be left out.", "Every value leaves out spin–orbit coupling, which in r²SCAN hardly changes the host's gap.", "The host was relaxed with its symmetry kept. On a coarser k-mesh that both codes took, VASP's gap with the supercell's PAW files differs from our DFT code's in HSE06 by +0.007 eV (+0.1%), and in DD-RSH-CAM by +0.024 eV (+0.3%).", "DD-RSH-CAM's share of exact exchange comes from the electronic permittivity in r²SCAN, and wasn't made self-consistent. Fitted to the screening in the random-phase approximation on r²SCAN's bands, its inverse range is 1.47 Å⁻¹.", "The search can still miss a lower structure. In 91 settled defects of a random sample, twelve further random starting structures at each charge that they held lowered the least energy at some Fermi level by over 0.1 eV in 11, in r²SCAN's first supercell. The median of those falls was 0.4 eV (17% of the gap), and the largest 1.9 eV. Counting unstable charges too, 27 of 424 states fell by over 0.1 eV. This record's values include no such further random structures.", "At a charge of +5, the stage with random starts replaced the search's earlier state, for a gain of under 0.5 eV. That earlier state didn't go on to any larger supercell or hybrid, where it could be the lower. ", "To scale any error here, 0.1 eV is 1.6% of this crystal's gap in HSE06. The tests and other runs of ours that the methods' notes cite mostly used earlier builds of the programs."], "on r²SCAN": ["Aligned by the mean electrostatic potential, HSE06's valence-band top lies 0.82 eV below r²SCAN's, and its conduction-band bottom 0.40 eV above r²SCAN's, whose gap is 5.23 eV with the supercell's settings. Unless it is said below, a deep level stays put while those edges move, so its depth changes by that edge's shift.", "The level (0/−2) takes more than one electron at once (negative U), and there the charge −1 lies 0.16 eV higher.", "At a charge of +2, it has 6 O at 2.05 to 2.14 Å. At a charge of +1, with one unpaired electron and 78% of the atoms' spin on one Ru, it has 6 O at 2.06 to 2.49 Å and 1 Si at 2.47 Å. At a charge of +3, with one unpaired electron and 78% of the atoms' spin on one Ru, it has 6 O at 2.01 to 2.06 Å. At a charge of 0, it has 5 O at 2.03 to 2.43 Å and 1 Si at 2.25 Å. At a charge of +5, with three unpaired electrons and 69% of the atoms' spin on one Ru, it has 6 O at 1.83 to 2.22 Å, and 2 Si atoms have moved 1.8 Å away from it.", "At a charge of −4 it or the atoms near it can rearrange, but the best such structure that was found misses being stable by 0.05 eV where it comes nearest: it has 3 O at 2.13 to 2.32 Å and 2 Si at 2.26 to 2.32 Å, and one O atom has moved 1.3 Å away from it.", "At a charge of +1 the defect can capture a hole from the valence-band top, which frees 3.96 eV. The atoms then move, by 2.6 amu^½ Å in mass-weighted distance, and give 1.67 eV to phonons, so the emission peaks at 2.29 eV. Of that relaxation, 0.38 eV is the correction for the cell's size, mostly for the ions' polarisation beyond it. The motion and its forces are only those within the cell. By the forces that set off that motion, the phonons' mean energy is 57 meV, and so the Huang–Rhys factor is 30. That makes the band 0.72 eV wide at half its height in the cold, and 0.81 eV at 300 K. The two states' parabolas cross 0.78 eV up, which is the classical barrier to capture without light. Any error in HSE06's gap passes into these energies. Stiff modes rule the phonons' mean energy, so the Huang–Rhys factor is a lower bound. This isn't the light of a transition within Ru's own d or f shells, which wasn't calculated. The hole is taken from its band's edge, though by this method it first traps itself in this crystal, by 0.32 eV, which would lower the zero-phonon line by as much. In our tests of an earlier version of this method in GaN, emission peaks were 0.15 to 0.9 eV too low, or 4 to 26% of its gap.", "Where Ru has a partly filled d or f shell, its levels are less sure, since r²SCAN misplaces such a shell. At a charge of +6 the correction for the cell's size is 5.5 eV. It takes the charge as a point, and hasn't been tested here at so high a charge, so what rests on that state is less sure than usual.", "At a charge of +5, but for the move of the valence-band top to HSE06's, holes are bound hardly more deeply than in the perfect crystal, if at all, and may lie on the host. So that charge isn't counted. Whether a charge more positive than +3 is stable isn't known, since that turns on an energy that this method can't give.", "These numbers aren't settled, and are only for information. With the Fermi level at the valence-band top, the formation energy came out at −5.64 eV at a charge of +6, −5.10 eV at +5 and −4.02 eV at +4. Counted from the valence-band top, the runs put the level (+6/+5) at 0.54 eV and the level (+5/+3) at 0.83 eV.", "With the Fermi level less than 1.15 eV above the valence-band top its energy is below zero, so it would form until it had pushed the Fermi level back.", "The size correction reaches 1.9 eV, so the energy at a charge of +3 is less sure. The charge +1 is stable by only 0.06 eV, which is within this method's error, so it may not be stable at all. Its structure at a charge of −2 isn't described here, and may differ by bonds that are broken or made. HSE06 often makes so wide a gap too narrow, by a few tenths of an eV or, in the widest, by over 2 eV, so levels may lie further from one edge or both than is given, and one just inside the true gap may be missed. The edges' error also passes into the formation energies of charged states, and of those with a shallow or localised carrier.", "The chemical potentials rest on energies at 0 K in r²SCAN, by our DFT code, of the elements, the host and any competing phases, each relaxed within its symmetry and searched for lower magnetic states in small cells. Those phases were picked from lists of known and predicted crystals by earlier calculations and learned potentials' estimates, so one may have been missed. Unmeasured cells that seem to be only the host with a little of the guest weren't counted.", "No charge more positive than +6 was calculated, though it may reach one, so a level may be missing, and the formation energy too high."], "on HSE06": ["Our DFT code then relaxed the perfect cell and 13 of the defect's structures in HSE06, on the same lattice. The perfect cell's atoms moved by up to 0.01 Å, which gained 0.01 eV, and the defect's structures were given the same moves beforehand. The valence-band top and the gap of 6.46 eV are HSE06's by our DFT code for the crystal's own cell, whose atoms were relaxed likewise, but on a k-mesh and with its symmetry kept. That widened the gap by 0.01 eV.", "The study in r²SCAN has these doubts. At a charge of +5, but for the move of the valence-band top to HSE06's, holes are bound hardly more deeply than in the perfect crystal, if at all, and may lie on the host. So that charge isn't counted. Whether a charge more positive than +3 is stable isn't known, since that turns on an energy that this method can't give. The hybrid started only from what was supplied, and from that study's structures, so a level beside a charge of +5 isn't settled here either.", "At each structure's end our DFT code searched for a lower electronic state, with the net spin free. The atoms were held in that search, so it can miss a state that is lower only once they have moved. For the states that count it found none more than 0.03 eV lower.", "Last, this hybrid relaxed the defect straight from each supplied structure. At +6 and +5 that gave the state that counts, whose gain on relaxing is from there.", "As the Fermi level rises through the gap, the defect's charge seems to go from +6 to +5, then +3, then +2, then +1, then 0, then −2. (+6/+5) isn't settled, and came out 0.49 eV above the valence-band top and 5.97 eV below the conduction-band bottom. (+5/+3) isn't settled, and came out 0.65 eV above the valence-band top and 5.81 eV below the conduction-band bottom. It takes more than one electron at once (negative U), and there the charge +4 lies 0.17 eV higher. (+3/+2) lies 1.81 eV above the valence-band top and 4.65 eV below the conduction-band bottom. (+2/+1) lies 4.03 eV above the valence-band top and 2.42 eV below the conduction-band bottom. (+1/0) lies 4.21 eV above the valence-band top and 2.25 eV below the conduction-band bottom. (0/−2) lies 5.07 eV above the valence-band top and 1.39 eV below the conduction-band bottom. It takes more than one electron at once (negative U), and there the charge −1 lies 0.15 eV higher.", "Counting from the valence-band top, the study from r²SCAN's energies, in HSE06's gap of 6.45 eV on r²SCAN's structure, has (+6/+5) at 0.54 eV; (+5/+3) at 0.83 eV; (+3/+2) at 1.82 eV; (+2/+1) at 3.96 eV; (+1/0) at 4.08 eV; (0/−2) at 4.94 eV. Not all of that study's levels are settled.", "At a charge of +2, it has 6 O at 2.03 to 2.11 Å. At a charge of +3, with one unpaired electron and 76% of the atoms' spin on one Ru, it has 6 O at 1.98 to 2.04 Å. At a charge of +1, with one unpaired electron and 76% of the atoms' spin on one Ru, it has 6 O at 2.04 to 2.47 Å and 1 Si at 2.48 Å. At a charge of 0, it has 5 O at 2.01 to 2.41 Å and 1 Si at 2.24 Å. At a charge of +5, with three unpaired electrons and 64% of the atoms' spin on one Ru, it has 4 O at 1.80 to 1.90 Å, and 2 Si atoms have moved 1.8 Å away from it.", "At a charge of −4 it can rearrange, but the best such structure that was found misses being stable by 0.18 eV where it comes nearest: it has 3 O at 2.11 to 2.30 Å and 2 Si at 2.24 to 2.31 Å, and one O atom has moved 1.3 Å away from it.", "The defect's own relaxation in HSE06 gained 0.07 eV at +6, 0.05 eV at +5, 0.06 eV at +4, 0.04 eV at +3, 0.03 eV at +2, 0.03 eV at +1, 0.03 eV at 0, 0.05 eV at −1, 0.03 eV at −2, 0.06 eV at −3 and 0.04 eV at −4.", "At a charge of +1 the defect can capture a hole from the valence-band top, which frees 4.03 eV. The atoms then move, by 2.6 amu^½ Å in mass-weighted distance, and give 1.74 eV to phonons, so the emission peaks at 2.30 eV. Of that relaxation, 0.40 eV is the correction for the cell's size, mostly for the ions' polarisation beyond it. The motion and its forces are only those within the cell. By the forces that set off that motion, the phonons' mean energy is 59 meV, and so the Huang–Rhys factor is 30. That makes the band 0.75 eV wide at half its height in the cold, and 0.83 eV at 300 K. The two states' parabolas cross 0.76 eV up, which is the classical barrier to capture without light. Any error in HSE06's gap passes into these energies. Stiff modes rule the phonons' mean energy, so the Huang–Rhys factor is a lower bound. This isn't the light of a transition within Ru's own d or f shells, which wasn't calculated. This hybrid's light, as it's calculated here, wasn't checked against measurement.", "Where Ru has a partly filled d or f shell, its levels are less sure, since its starting structures and spins come mostly from semilocal functionals, and a hybrid too can misplace such a shell. At a charge of +6 the correction for the cell's size is 3.9 eV. It takes the charge as a point, and hasn't been tested here at so high a charge, so what rests on that state is less sure than usual.", "The charge +1 is stable by only 0.09 eV, which is within this method's error, so it may not be stable at all. HSE06 often makes so wide a gap too narrow, by a few tenths of an eV or, in the widest, by over 2 eV, so levels may lie further from one edge or both than is given, and one just inside the true gap may be missed."], "on DD-RSH-CAM": ["Our DFT code then relaxed the perfect cell and 13 of the defect's structures in DD-RSH-CAM, on the same lattice. The perfect cell's atoms moved by up to 0.01 Å, which gained 0.12 eV, and the defect's structures were given the same moves beforehand. The valence-band top and the gap of 8.00 eV are DD-RSH-CAM's by our DFT code for the crystal's own cell, whose atoms were relaxed likewise, but on a k-mesh and with its symmetry kept. That narrowed the gap by 0.01 eV. DD-RSH-CAM's share of exact exchange falls from 100% at short range to 26% at long range, which is the inverse of the crystal's electronic permittivity, and is half way between at 0.3 Å. Where a band edge is made of d levels whose shell isn't full, DD-RSH-CAM's gap can be far too wide: by 1 to 3 eV in the monoxides from MnO to NiO (Liu et al., 2020, J. Phys.: Condens. Matter 32, 015502). In our tests it is 0.7 eV too wide in TiO₂, whose shell is empty, and in LiCoO₂, whose cobalt has no moment, it is 6.5 eV where HSE06 gives 4.2.", "The study in r²SCAN has these doubts. At a charge of +5, but for the move of the valence-band top to HSE06's, holes are bound hardly more deeply than in the perfect crystal, if at all, and may lie on the host. So that charge isn't counted. Whether a charge more positive than +3 is stable isn't known, since that turns on an energy that this method can't give. The hybrid started only from what was supplied, and from that study's structures, so a level beside a charge of +5 isn't settled here either.", "At each structure's end our DFT code searched for a lower electronic state, with the net spin free. The atoms were held in that search, so it can miss a state that is lower only once they have moved. For the states that count it found none more than 0.03 eV lower.", "Last, this hybrid relaxed the defect straight from each supplied structure. At +6 and +5 that gave the state that counts, whose gain on relaxing is from there.", "As the Fermi level rises through the gap, the defect's charge seems to go from +6 to +5, then +3, then +2, then +1, then 0, then −2, then −3, then −4. (+6/+5) isn't settled, and came out 1.00 eV above the valence-band top and 7.00 eV below the conduction-band bottom. (+5/+3) isn't settled, and came out 1.56 eV above the valence-band top and 6.44 eV below the conduction-band bottom. It takes more than one electron at once (negative U), and there the charge +4 lies 0.15 eV higher. (+3/+2) lies 2.78 eV above the valence-band top and 5.22 eV below the conduction-band bottom. (+2/+1) lies 5.11 eV above the valence-band top and 2.89 eV below the conduction-band bottom. (+1/0) lies 5.53 eV above the valence-band top and 2.47 eV below the conduction-band bottom. (0/−2) lies 6.30 eV above the valence-band top and 1.70 eV below the conduction-band bottom. It takes more than one electron at once, but there the charge −1 lies 0.02 eV higher, so near that a negative U isn't shown. (−2/−3) lies 7.68 eV above the valence-band top and 0.32 eV below the conduction-band bottom. (−3/−4) lies 7.77 eV above the valence-band top and 0.23 eV below the conduction-band bottom.", "Counting from the valence-band top, the study from r²SCAN's energies, in HSE06's gap of 6.4 eV, has (+6/+5) at 0.54 eV; (+5/+3) at 0.83 eV; (+3/+2) at 1.82 eV; (+2/+1) at 3.96 eV; (+1/0) at 4.08 eV; (0/−2) at 4.94 eV. That puts (+6/+5) 5.91 eV, (+5/+3) 5.62 eV, (+3/+2) 4.63 eV, (+2/+1) 2.49 eV, (+1/0) 2.37 eV and (0/−2) 1.51 eV below HSE06's conduction-band bottom. Not all of that study's levels are settled.", "At a charge of +2, it has 6 O at 2.03 to 2.11 Å. At a charge of +3, with one unpaired electron and 79% of the atoms' spin on one Ru, it has 6 O at 1.98 to 2.04 Å. At a charge of +1, with one unpaired electron and 78% of the atoms' spin on one Ru, it has 6 O at 2.03 to 2.46 Å. At a charge of 0, it has 5 O at 2.01 to 2.41 Å and 1 Si at 2.24 Å. At a charge of +5, with three unpaired electrons and 69% of the atoms' spin on one Ru, it has 4 O at 1.79 to 1.90 Å, and 2 Si atoms have moved 1.8 Å away from it.", "The defect's own relaxation in DD-RSH-CAM gained 0.29 eV at +6, 0.20 eV at +5, 0.20 eV at +4, 0.10 eV at +3, 0.07 eV at +2, 0.06 eV at +1, 0.06 eV at 0, 0.13 eV at −1, 0.08 eV at −2, 0.13 eV at −3 and 0.11 eV at −4.", "At a charge of +1 the defect can capture a hole from the valence-band top, which frees 5.11 eV. The atoms then move, by 2.6 amu^½ Å in mass-weighted distance, and give 1.85 eV to phonons, so the emission peaks at 3.25 eV. Of that relaxation, 0.42 eV is the correction for the cell's size, mostly for the ions' polarisation beyond it. The motion and its forces are only those within the cell. By the forces that set off that motion, the phonons' mean energy is 62 meV, and so the Huang–Rhys factor is 30. That makes the band 0.80 eV wide at half its height in the cold, and 0.87 eV at 300 K. The two states' parabolas cross 1.4 eV up, which is the classical barrier to capture without light. Any error in DD-RSH-CAM's gap passes into these energies. Stiff modes rule the phonons' mean energy, so the Huang–Rhys factor is a lower bound. This isn't the light of a transition within Ru's own d or f shells, which wasn't calculated. This hybrid's light, as it's calculated here, wasn't checked against measurement.", "Where Ru has a partly filled d or f shell, its levels are less sure, since its starting structures and spins come mostly from semilocal functionals, and a hybrid too can misplace such a shell. That near the conduction-band bottom, and at so high a charge, (−3/−4) may not lie in the gap at all, given the error of the correction for the cell's size. At a charge of +6 the correction for the cell's size is 3.9 eV. It takes the charge as a point, and hasn't been tested here at so high a charge, so what rests on that state is less sure than usual.", "The charge −3 is stable by only 0.04 eV, which is within this method's error, so it may not be stable at all. In the study in r²SCAN, the last electron at a charge of −3 and −4 is bound hardly more deeply, if at all, than one that traps itself in the perfect crystal, which gains 0.57 eV with its self-interaction avoided. So it may belong or pass to the host, and those charges may not be stable.", "The search can miss holes that are trapped on separate anions, and the hybrid was given a further start for them only where its notes say so, on one choice of atoms. So a state with several holes may lie lower than any here, by some tenths of an eV or more, which would move or add levels on the valence band's side.", "No charge more positive than +6 was calculated, though it may reach one, so a level may be missing, and the formation energy too high."]}, "run_times": ["HSE06 single point, with a search for lower states, in our DFT code, 2 runs (96 to 97 atoms): 177 to 385 s each on 8 vCPUs (AMD EPYC).", "HSE06 relaxation, with a search for lower states, in our DFT code, 12 runs (96 to 97 atoms): 219 to 3,392 s each on 8 vCPUs (AMD EPYC, Intel Xeon).", "HSE06 band edges of the host in our DFT code (12 atoms): 14 s on 16 vCPUs (AMD EPYC).", "HSE06 relaxation of the host's own cell in our DFT code (12 atoms): 37 s on 8 vCPUs (Intel Xeon).", "HSE06 band edges of the host in our DFT code (12 atoms): 145 s on 8 vCPUs (Intel Xeon).", "DD-RSH-CAM single point, with a search for lower states, in our DFT code, 2 runs (96 to 97 atoms): 418 to 680 s each on 8 vCPUs (AMD EPYC, Intel Xeon).", "DD-RSH-CAM relaxation, with a search for lower states, in our DFT code, 12 runs (96 to 97 atoms): 500 to 7,559 s each on 8 vCPUs (AMD EPYC, Intel Xeon).", "DD-RSH-CAM band edges of the host in our DFT code (12 atoms): 18 s on 16 vCPUs (AMD EPYC).", "DD-RSH-CAM relaxation of the host's own cell in our DFT code (12 atoms): 68 s on 8 vCPUs (AMD EPYC).", "DD-RSH-CAM band edges of the host in our DFT code (12 atoms): 216 s on 8 vCPUs (Intel Xeon).", "HSE06 relaxation, with a search for lower states, in our DFT code, 2 runs (97 atoms): 28 to 34 s each on one H100.", "DD-RSH-CAM relaxation, with a search for lower states, in our DFT code, 2 runs (97 atoms): 45 to 53 s each on one H100.", "HSE06 single point of a reference in our DFT code (2 atoms): 45 s on 8 vCPUs (AMD EPYC).", "r²SCAN single point, with a search for lower states, in our DFT code, 8 runs (96 to 97 atoms): 43 to 423 s each on 8 vCPUs (AMD EPYC, AMD EPYC 9755, Intel Xeon).", "r²SCAN single point of a reference in our DFT code (2 atoms): 10 s on 8 vCPUs (AMD EPYC).", "G₀W₀ of the host in our DFT code (12 atoms): 8 s on 16 vCPUs (AMD EPYC).", "G₀W₀ of a doped supercell in our DFT code, 3 runs (97 atoms): 78 to 216 s each on 16 vCPUs (AMD EPYC, Intel Xeon)."]}